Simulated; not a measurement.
{"formula": "K2LiRhBr6", "space_group": "P-3m1", "property": "effective masses", "method": {"name": "r²SCAN+rVV10 without spin–orbit coupling or phonons, as the bare bands' conductivity masses, averaged over each edge's carriers at 300 K", "program": "The DFT code and BoltzTraP2 26.3.1"}, "notes": ["A carrier's mass is the harmonic mean over directions.", "The distance to the next band is the least at one k-point, among the states within 0.1 eV of the edge.", "The remaining notes are on the crystal's structure and ground state.", "In our tests on compounds of Rh, Ir, Pd, Pt or Au with oxygen or a halogen, the gap in r²SCAN+rVV10 was typically 30 to 50% narrower than HSE06's, which may itself be too wide."], "caution": "Some of these results are doubtful; see the notes after them.", "values": {"electron_mass_mₑ": 1.1, "electron_masses_by_direction_mₑ": {"in the ab plane": 0.74, "along c": 10}, "electron_density_of_states_mass_mₑ": 3.1, "effective_density_of_conduction_states_at_300_K_per_cm3": 1.4e+20, "conduction_bottom_at": "L", "distance_to_the_next_conduction_band_eV": 0.47, "hole_mass_mₑ": 3.5, "hole_masses_by_direction_mₑ": {"in the ab plane": 4.2, "along c": 2.6}, "hole_density_of_states_mass_mₑ": 6.7, "effective_density_of_valence_states_at_300_K_per_cm3": 4.3e+20, "valence_top_at": "M", "distance_to_the_next_valence_band_eV": 0.0}, "structure": {"cell": {"a": 7.183, "c": 6.324}, "sites": [["K", "2d", "1/3", "2/3", 0.2992], ["Li", "1a", 0, 0, 0], ["Rh", "1b", 0, 0, 0.5], ["Br", "6i", 0.1634, 0.8366, 0.7293]], "relaxed_in": "r²SCAN+rVV10", "starting_structure": "a calculated one, made by putting other elements into a structure from the Materials Project or the Crystallography Open Database and relaxing it with the learned potential PET-OMat"}, "ground_state": {"method": "r²SCAN+rVV10", "program": "dft", "energy_above_hull_meV_per_atom": 6, "magnetic_order": "none"}, "notes_on_the_results": {"notes": ["The gap of these bands, 1.66 eV, is well under HSE06's with spin–orbit coupling, 2.80, but HSE06 can overstate the gaps of such compounds, so either may be the nearer."], "on_the_method": {"known_error": "We have no test on bands as narrow as its holes', whose masses depend strongly on the functional, and whose real carriers often hop as small polarons."}}, "run_times": {"this_property": ["r²SCAN+rVV10 single point with band energies, 2 runs (10 atoms, 48 k-points): 15 s (bands at 6 k-points) and 24 s (bands at 27 k-points) on 4 vCPUs (Intel Xeon).", "r²SCAN+rVV10 single point with band energies, 4 runs (10 atoms, 48 k-points): from 6 s (bands at 256 k-points) to 15 s (bands at 320 k-points) on 16 vCPUs, summing to 40 s.", "BoltzTraP2, band interpolation and Boltzmann transport (10 atoms, 5 bands, 421 irreducible k-points): 13 s on 4 vCPUs (AMD EPYC).", "Together these used 14 vCPU-minutes."]}}